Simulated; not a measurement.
{"formula": "Ca2MgAsN", "space_group": "P4/mmm", "property": "phonon spectrum", "method": {"name": "harmonic phonons by finite displacements in r²SCAN", "program": "Our DFT code for the forces and phonopy 4.13 for the interpolation, with our own scripts for the force constants and sums", "known_error": "In our tests of r²SCAN, 11 of 136 crystals with a measured structure had an imaginary mode, and in 7 crystals whose lowest mode was at 20i to 73i cm⁻¹, VASP's lay within 9 cm⁻¹ of it."}, "notes": ["The force constants are from frozen waves at 7 distinct wavevectors, on a superlattice that is at least 12 Å across.", "The electrons are smeared by 0.15 eV, which weakens any anomaly that comes from the Fermi surface.", "The zone's boundary is listed only where a wave doubles the cell.", "In a metal an imaginary mode can depend on the functional: in our test on a compound without moments, one of about 70i cm⁻¹ in r²SCAN was a real 75 in PBEsol.", "The k-points can move a metal's low modes far: in our tests a denser mesh raised one by half in one metal, and made a large imaginary one real in another.", "The dispersion's lines are in the reciprocal axes of the conventional cell, and run from Γ up to the wave that doubles the primitive cell. A point with * is interpolated, which is least sure for the lowest branches, and can make a real mode imaginary.", "A negative frequency is an imaginary one."], "caution": "Some of these results are doubtful; see the notes after them.", "structure": {"cell": {"a": 4.79, "c": 4.173}, "sites": [["Ca", "2e", 0, 0.5, 0.5], ["Mg", "1a", 0, 0, 0], ["As", "1c", 0.5, 0.5, 0], ["N", "1b", 0, 0, 0.5]], "relaxed_in": "r²SCAN", "starting_structure": "a calculated one from the Alexandria database"}, "values": {"has_imaginary_modes": true, "most_imaginary_frequency_cm-1": -94, "most_imaginary_at": "A", "highest_frequency_cm-1": 550, "optical_frequencies_at_gamma_cm-1": [41, 41, 138, 155, 156, 156, 281, 281, 298, 391, 391, 545], "frequencies_at_zone_boundary_cm-1": {"A": [-94, -94, 57, 133, 133, 153, 214, 228, 246, 246, 275, 438, 466, 466, 510], "R": [-14, 94, 97, 141, 153, 166, 184, 187, 230, 259, 312, 398, 431, 455, 475], "M": [58, 66, 66, 117, 166, 166, 168, 168, 228, 254, 258, 354, 452, 452, 550], "Z": [65, 65, 115, 115, 163, 172, 172, 180, 216, 258, 258, 398, 398, 406, 544], "X": [67, 88, 108, 123, 129, 149, 160, 174, 215, 286, 288, 289, 406, 516, 550]}, "dispersion_cm-1": {"(ζ, 0, 0)": {"ζ = 0": [0, 0, 0, 41, 41, 138, 155, 156, 156, 281, 281, 298, 391, 391, 545], "ζ = 1/8*": [29, 37, 51, 53, 80, 139, 156, 157, 157, 282, 288, 297, 393, 409, 546], "ζ = 1/4*": [49, 70, 73, 91, 133, 137, 158, 162, 164, 284, 293, 295, 398, 454, 547], "ζ = 3/8*": [62, 85, 95, 118, 130, 149, 159, 170, 196, 288, 288, 293, 404, 499, 549], "ζ = 1/2": [67, 88, 108, 123, 129, 149, 160, 174, 215, 286, 288, 289, 406, 516, 550]}, "(ζ, ζ, 0)": {"ζ = 0": [0, 0, 0, 41, 41, 138, 155, 156, 156, 281, 281, 298, 391, 391, 545], "ζ = 1/8*": [41, 52, 61, 63, 101, 140, 150, 157, 167, 278, 295, 297, 403, 416, 546], "ζ = 1/4*": [47, 92, 93, 101, 137, 146, 148, 161, 207, 263, 283, 320, 430, 458, 549], "ζ = 3/8*": [52, 86, 87, 113, 154, 157, 165, 166, 241, 246, 265, 340, 448, 462, 550], "ζ = 1/2": [58, 66, 66, 117, 166, 166, 168, 168, 228, 254, 258, 354, 452, 452, 550]}, "(0, 0, ζ)": {"ζ = 0": [0, 0, 0, 41, 41, 138, 155, 156, 156, 281, 281, 298, 391, 391, 545], "ζ = 1/8*": [40, 40, 54, 54, 68, 155, 158, 158, 159, 277, 277, 314, 393, 393, 546], "ζ = 1/4*": [53, 53, 86, 86, 121, 164, 164, 168, 187, 269, 269, 351, 396, 396, 547], "ζ = 3/8*": [61, 61, 108, 108, 152, 169, 169, 176, 209, 261, 261, 389, 398, 398, 546], "ζ = 1/2": [65, 65, 115, 115, 163, 172, 172, 180, 216, 258, 258, 398, 398, 406, 544]}}, "density_of_states": {"bin_width_cm-1": 40, "percent_of_modes": [1, 8, 12, 17, 10, 6, 14, 3, 2, 3, 6, 6, 2, 5], "percent_imaginary": 2.3}, "mean_frequency_cm-1": null, "zero_point_energy_meV_per_atom": null, "vibrational_entropy_J_per_K_mol_atoms": null, "isochoric_heat_capacity_J_per_K_mol_atoms": null}, "ground_state": {"method": "r²SCAN", "program": "our DFT code", "energy_above_hull_meV_per_atom": 40, "magnetic_order": "none"}, "notes_on_the_results": {"notes": ["The imaginary modes weren't calculated again with more k-points, although too few can make one where the bands are steep.", "There are imaginary modes at 3 of the 7 wavevectors that were calculated. The lowest calculated mode is 94i cm⁻¹ at A. It has 50% of its kinetic energy on Mg, 25% on Ca and 24% on As. Mg moves furthest. So the crystal, as calculated, would distort at 0 K, unless zero-point motion prevents it. Heat can make such a structure stable, which harmonic phonons can't show.", "The sums over the modes don't count as values, since they need every mode to be real. With every imaginary mode, which is 2.3% of all, taken as a real one of the same size, the sums over the zone give a mean frequency of 235 cm⁻¹, a zero-point energy of 43.6 meV per atom, and at 298 K an entropy of 28.9 and a heat capacity of 21.9 J/(K·mol of atoms).", "It's calculated as a metal, without LO–TO splitting, so if the real crystal has a gap, the top of each band of modes may be too low.", "The remaining notes are on the crystal's structure and ground state.", "The ground state's bands, in r²SCAN, touch or overlap only slightly, and that functional can close a real gap."]}, "run_times": {"this_property": ["Our DFT code, r²SCAN single point (5 atoms, 1,024 k-points): 13 s on 4 vCPUs (AMD EPYC).", "Our DFT code, r²SCAN single point, 25 runs: from 13 s (5 atoms, 1,024 k-points) to 63 s (20 atoms, 256 k-points) on 16 vCPUs, summing to 12 min.", "phonopy, phonon spectrum and thermal properties from given force constants (5 atoms): 1 s on 4 vCPUs (AMD EPYC).", "phonopy, phonon density of states from given force constants (5 atoms): 2 s on 4 vCPUs (AMD EPYC).", "phonopy, phonon dispersion from given force constants (5 atoms): 1 s on 4 vCPUs (AMD EPYC).", "Together these used 3.1 vCPU-hours."]}}